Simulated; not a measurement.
{"formula": "C10H4N2S4", "space_group": "P2_1/c", "property": "band gap under pressure", "method": {"name": "r²SCAN+rVV10, from cells of slightly less and more volume with the shape and atoms relaxed, at 0 K", "program": "dft", "known_error": "In our tests of r²SCAN on nine mostly stiff crystals without moments, the gap's dE/d ln V was on average 1.0 eV from the measured one and its dE/dP 7 meV per GPa, though a soft crystal's error per GPa can be many times that."}, "notes": ["Its molecules, chains or layers are only weakly bound to one another, so the modulus, and any slope per GPa, is rough.", "The remaining notes are on the crystal's structure and ground state.", "In a crystal of molecules, the gap in r²SCAN+rVV10 was typically 35 to 45% narrower than by G₀W₀ in our tests."], "caution": "Some of these results are doubtful; see the notes after them.", "structure": {"cell": {"a": 3.842, "b": 16.675, "c": 9.162, "beta": 113.4}, "sites": [["C", "4e", 0.0949, 0.0255, 0.0674], ["C", "4e", 0.1562, 0.013, 0.2247], ["C", "4e", 0.3331, 0.0782, 0.3242], ["C", "4e", 0.3909, 0.2006, 0.7214], ["C", "4e", 0.4077, 0.1402, 0.2421], ["H", "4e", 0.066, 0.5408, 0.7663], ["H", "4e", 0.3992, 0.0809, 0.4504], ["N", "4e", 0.2157, 0.1463, 0.65], ["S", "4e", 0.2685, 0.1182, 0.0429], ["S", "4e", 0.3287, 0.7255, 0.1685]], "relaxed_in": "r²SCAN+rVV10", "starting_structure": "a measured one from the Crystallography Open Database"}, "values": {"gap_slope_with_pressure_meV_per_GPa": -50.0, "gap_slope_with_log_volume_eV": 0.6, "least_direct_gap_slope_with_log_volume_eV": 0.5, "hydrostatic_bulk_modulus_GPa": 11.9}, "ground_state": {"method": "r²SCAN+rVV10", "program": "dft", "energy_above_hull_meV_per_atom": 367, "band_gap_eV": 2.44, "magnetic_order": "none"}, "notes_on_the_results": {"notes": ["With 2% less and more volume (steps of 0.02 in ln V), and the shape and atoms relaxed, the pressure changes by +0.26 and −0.22 GPa, which is a bulk modulus of 11.9 GPa. Each 1% of volume changes a by 0.50%, b by 0.16% and c by 0.39%, and the angles too.", "The r²SCAN+rVV10 gap changes by −12 meV when squeezed and by +12 meV when stretched, so dE/d ln V is 0.60 eV and dE/dP is −50.0 meV per GPa.", "The least direct gap changes by −10 meV when squeezed and by +10 meV when stretched, so its dE/d ln V is 0.50 eV and its dE/dP is −41.4 meV per GPa.", "A slope of under 1 eV in the volume is within the method's error, so even its sign is unsure.", "The remaining notes are on the crystal's structure and ground state.", "Its volume ends 5% smaller than in the measured structure from which it began. The calculation leaves out thermal and zero-point expansion."]}, "run_times": {"this_property": ["r²SCAN+rVV10 relaxation in a fixed cell, 9 runs (40 atoms, 80 k-points): from 9 s (1 step) to 92 s (6 steps) on 16 vCPUs, summing to 6.8 min.", "r²SCAN+rVV10 single point with band energies, 3 runs (40 atoms, 16 k-points): from 8 s (bands at 56 k-points) to 16 s (bands at 33 k-points) on 16 vCPUs, summing to 37 s.", "Together these used 2.0 vCPU-hours."]}}